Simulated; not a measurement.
{"title": "Selective deposition: a molecule's loss from a full layer of OctSH [1-octanethiol] on amorphous HfO₂ with 6.7 OH per nm², by heat", "notation": "A star marks what is bound to the surface. Where an atom or a bond is called the face's, it may be the layer's.", "scope": "Only a few sorts of loss were searched, and “the by-product” is whatever leaves the layer. The molecule's going back as it came isn't among them. A step that takes a proton of the face's was tried only for a molecule with one nearby. No other isomer of what leaves was searched.", "series": [{"series": "Selective deposition: a molecule's loss from a layer of OctSH [1-octanethiol] on each surface, by heat", "what_changes": "the surface"}, {"series": "Selective deposition: a molecule's loss from a layer of each inhibitor on amorphous HfO₂ with 6.7 OH per nm², by heat", "what_changes": "the inhibitor"}], "method": {"slab": "The slab was cut from a glass that the learned potential PET-MAD-S 1.6 quenched from the melt, and that r²SCAN+rVV10 relaxed to zero stress. Its lower part is held, and carries three split water molecules. That potential placed the water, and annealed the slab, and r²SCAN+rVV10 then chose among several forms. It carries a layer of C₈H₁₇S from OctSH, held by S–Hf bonds, in place of some of the face's OH (OctSH + OH* → C₈H₁₇S* + H₂O), with 5 in the cell, or 4.2 per nm². Learned potentials proposed that packing, and it's full by our own criterion. For each sort of loss up to three molecules were tried, from the half that the potential finds better held (or the nearest pairs, for a disulfide), and the easiest is given. A weaker one may go sooner, and the last ones later. For this record DFT relaxed all but the 49 held atoms of the slab's 225 (Hf₂₈C₄₀H₉₄S₅O₅₈), in a periodic cell of 11.05 by 10.82 Å at 92° (1.19 nm²) that is 37.5 Å high.", "dft": "Plane-wave PAW DFT, with a cutoff of 540 eV (around which the plane waves fade out), the Γ point alone, Gaussian smearing of 0.01 eV and a dipole correction. Each gas is one molecule in a box, at the same cutoff. Structures were converged on r²SCAN+rVV10's own forces, to 0.03 eV/Å unless a doubt says otherwise, by our optimiser, in which a learned potential only chooses the next point. Each energy is then a single point with a search for lower electronic states, magnetic ones included. The values in HSE06-D3(BJ), optB88-vdW, rev-vdW-DF2 and ωB97M-V are such single points on r²SCAN+rVV10's structures, and not those methods' own minima or saddles.", "search_for_reactions": "The sorts of reaction were chosen by rule, from the molecule's groups and the face's sites. Each was searched with the potential PET-MAD (PET-MAD-S 1.6, learned from r²SCAN without spin), with D3(BJ) added, from many conformers at a few sites of each kind, by climbing from half-made bonds and by driving them. DFT followed the likeliest paths of the likeliest sorts, going by their tops and by how firmly their products are held. A product is its own path's, and a lower one may lie at another site. A saddle has a negative curvature in DFT, and was followed down on both sides. No barrier was searched for between the layer and a path's own start. A lower path, or another reaction altogether, may exist.", "warnings": "The optimiser's points go through the program's interface for dynamics, which can warn of a trajectory's energy whenever the search jumps to an unrelated structure. A real change of electronic state at a given structure shows against its single point, and is then listed as a doubt.", "states": "All of these are r²SCAN+rVV10's, unless a key names another method. An atom's number is its place in the cell, and a bonded neighbour is any atom within about 1.3 times the sum of the covalent radii, which at a saddle can be a mere contact. Energies count from the surface before the step, with any arriving gas far away. An imaginary wavenumber is from DFT's curvature along a direction that the optimiser's model gave, so its size is a lower limit. A slab's gap and edges are those of the whole thin slab at its k-points, surface states and underside included, so they aren't the material's own. Where a molecule has no bound empty level, its LUMO is a state of its box. The dipole is the whole cell's, and is positive where its positive end is on top. Lists of vibrations hold the other atoms still, and so can give a smaller imaginary one. Positions are those of the molecule and the atoms that hold it, with the vacuum along +z."}, "known_errors": ["This method's transition states missed our check against measurements: r²SCAN+rVV10 put 18 of 19, mostly of small molecules on silicon and metals, lower against the gas than experiments do, and was off by 0.38 eV on average (76% of their mean size, or 3.7 decades in a rate at 250 °C), and rev-vdW-DF2 by 0.30 eV (59%). A second check judged r²SCAN+rVV10's mean errors by pass marks that we fixed beforehand. Its measurements are mostly of small molecules, and its desorptions mostly of weakly bound ones, near 200 K. The 55 free-energy barriers to desorption from metals were 22% off, mostly too high, which passes, but is no better than guessing one value for all (rev-vdW-DF2 was 30% off, mostly too low, and misses). Without Au and Ag r²SCAN+rVV10's error is 32%, which would miss. The 31 on bare oxides and graphite were 18% off, which passes (rev-vdW-DF2 was 29% off, and misses). The 20 prefactors of desorption were 1.5 decades off, mostly too high, which only just passes, but is no better than guessing one value for all. The 16 free-energy barriers to a first reaction on metals were 26% off, mostly too low, which misses (rev-vdW-DF2 was 26% off, mostly too low, and misses). The 14 free-energy barriers to a layer's decomposition on metals were 51% off, mostly too high, which misses, and is no better than guessing one value for all (rev-vdW-DF2 was 50% off, and misses). The worst was four times too high, in a perfect layer that left its fragments no free site, and 3 more layers gave no value. The 10 chances that a precursor reacts at a collision were 4.2 decades off, too high in 8, which misses, and is no better than guessing one value for all (rev-vdW-DF2 was 4.0 decades off, too high in 8, and misses). About half of those references are our estimates from the dose that saturates a face, whereas the calculation is for its best site. The 12 chances that H₂ or CH₄ reacts at a collision with a metal were 1.6 decades off, too high in 12, which passes (rev-vdW-DF2 was 1.0 decades off, too high in 10, and passes). The 43 full layers' densities were 27% off, which misses. On metals the outcome was right for 42 of 43 molecules that react on heating, and 18 of 27 that leave whole, which misses. Another 5 of its slowest cases hadn't ended. No rate was checked for a precursor of Mo, Ru or Hf, on a native oxide, or for any precursor on a layer.", "Outside the rates, energies are electronic ones, extrapolated to no smearing, with no zero-point, thermal or entropy terms and no spin–orbit coupling. They hold for this slab and coverage, and the slab's size wasn't varied for this case.", "The layer is one small, perfect patch, and its neighbours' rearranging adds noise to every energy. A molecule beside a gap, a step or an earlier loss may go much sooner. One that has made further bonds to the face or to its neighbours, which this layer leaves out, may go much later.", "These are calculated steps on ideal slabs, and no forecast of whether or where a film grows, even where the methods agree. A rule that we built on such steps called 22 of 50 published cases of selective deposition rightly (44%), where always saying “no selectivity” gets 25."], "doubts": ["This is one patch of 1.2 nm² of one glass, whose sites differ from each other and from other patches'.", "Some of these results are doubtful; see the notes after them."], "reactions": [{"sort": "leaving with a proton of the face's", "equation": "C₈H₁₇S* + H* → OctSH", "reacting_bonds": {"where_the_path's_search_began": "with the proton of an OH bonded to two Hf, for the first molecule that was tried", "bonds_to_form": ["H94–S130"], "bonds_to_break": ["O70–H94"], "bonds_free_to_break_or_stay": ["S130–Hf55"]}, "outcome": "One saddle was found on the path.", "values": [{"quantity": "energy of the highest saddle, from the surface before it", "eV": {"r²SCAN+rVV10": 0.6, "HSE06-D3(BJ)": 0.64, "optB88-vdW": 0.61, "rev-vdW-DF2": 0.58, "ωB97M-V": 0.73}, "agreement": "The slab's 5 methods with dispersion agree on the sign, and span 0.15 eV, or 25% of r²SCAN+rVV10's value."}, {"quantity": "reaction energy with all the products on the surface, from the surface before it", "eV": {"r²SCAN+rVV10": -0.26, "HSE06-D3(BJ)": -0.2, "optB88-vdW": -0.34, "rev-vdW-DF2": -0.29, "ωB97M-V": -0.28}, "agreement": "The slab's 5 methods with dispersion agree on the sign, and span 0.14 eV, or 54% of r²SCAN+rVV10's value."}, {"quantity": "reaction energy with the by-product in the gas, from the surface before it", "eV": {"r²SCAN+rVV10": 1.24, "HSE06-D3(BJ)": 1.23, "optB88-vdW": 1.56, "rev-vdW-DF2": 1.11, "ωB97M-V": 1.45}, "agreement": "The slab's 5 methods with dispersion agree on the sign, and span 0.45 eV, or 36% of r²SCAN+rVV10's value."}, {"quantity": "desorption energy of the by-product, which includes the surface's relaxation afterwards, with no barrier searched for", "eV": {"r²SCAN+rVV10": 1.49, "HSE06-D3(BJ)": 1.44, "optB88-vdW": 1.9, "rev-vdW-DF2": 1.41, "ωB97M-V": 1.73}, "agreement": "The slab's 5 methods with dispersion agree on the sign, and span 0.49 eV, or 33% of r²SCAN+rVV10's value."}], "states": [{"state": "the path's start", "is": "a minimum", "energy_eV": 0.25, "lengths_Å": {"H94–S130": 2.64, "O70–H94": 0.99, "S130–Hf55": 2.59}}, {"state": "the saddle", "is": "a saddle", "energy_eV": 0.6, "lengths_Å": {"H94–S130": 1.67, "O70–H94": 1.26, "S130–Hf55": 2.73}, "angles_deg": {"O70–H94–S130": 153, "Hf55–S130–H94": 54}, "imaginary_wavenumber_per_cm": 1071, "bonded_neighbours_Å": {"Hf55": "O70 2.02, O80 2.03, O51 2.18, O92 2.21, H94 2.20, S156 2.62, S130 2.73, S208 2.79", "O70": "H94 1.26, Hf55 2.02, Hf71 2.03", "H94": "O70 1.26, S130 1.67, Hf55 2.20", "S130": "H94 1.67, C129 1.81, Hf55 2.73"}, "bader_charges_e": {"Hf55": 2.56, "O70": -1.28, "H94": 0.42, "S130": -0.49}, "gap_eV": {"r²SCAN+rVV10": 3.04, "HSE06-D3(BJ)": 3.91}, "dipole_e_Å": 0.14}, {"state": "the path's end", "is": "a minimum", "energy_eV": -0.26, "lengths_Å": {"H94–S130": 1.35, "O70–H94": 3.07, "S130–Hf55": 2.82}, "bonded_neighbours_Å": {"Hf55": "O70 1.90, O80 2.04, O51 2.22, O92 2.23, S156 2.71, S208 2.82, S130 2.82", "O70": "Hf55 1.90, Hf71 1.97", "H94": "S130 1.35", "S130": "H94 1.35, C129 1.82, Hf55 2.82"}, "bader_charges_e": {"Hf55": 2.56, "O70": -1.26, "H94": 0.03, "S130": -0.08}, "gap_eV": {"r²SCAN+rVV10": 3.48, "HSE06-D3(BJ)": 4.36}, "dipole_e_Å": 0.38}, {"state": "the surface after the step", "is": "a minimum", "bonded_neighbours_Å": {"Hf55": "O70 1.89, O80 2.01, O92 2.16, O51 2.17, S208 2.70, S156 2.71", "O70": "Hf55 1.89, Hf71 1.96"}, "bader_charges_e": {"Hf55": 2.58, "O70": -1.26}, "gap_eV": {"r²SCAN+rVV10": 3.28, "HSE06-D3(BJ)": 4.15}, "band_edges_from_the_vacuum_eV": {"r²SCAN+rVV10": {"highest_filled": -5.16, "lowest_empty": -1.88}, "HSE06-D3(BJ)": {"highest_filled": -5.64, "lowest_empty": -1.49}}, "dipole_e_Å": 0.18}, {"state": "the leaving gas", "is": "a molecule of C₈H₁₈S", "lengths_Å": {"H94–S130": 1.34}, "bonded_neighbours_Å": {"H94": "S130 1.34", "S130": "H94 1.34, C129 1.82"}, "bader_charges_e": {"H94": -0.06, "S130": 0.0}, "homo_lumo_gap_eV": {"r²SCAN+rVV10": 5.37, "HSE06-D3(BJ)": 5.77}}], "vibrations_at_its_top": {"method": "r²SCAN+rVV10, harmonic, with imaginary wavenumbers written as negative", "moving_atoms": "C8H18OS", "zero_point_energy_less_the_reactants_eV": -0.14, "wavenumbers_per_cm": [3092, 3088, 3083, 3063, 3042, 3041, 3033, 3014, 3012, 3010, 3002, 2998, 2995, 2990, 2977, 2973, 2971, 1499, 1493, 1489, 1486, 1477, 1468, 1463, 1461, 1438, 1398, 1389, 1388, 1386, 1368, 1335, 1332, 1328, 1320, 1303, 1301, 1285, 1256, 1243, 1214, 1203, 1142, 1096, 1087, 1081, 1077, 1053, 1043, 1024, 1014, 1001, 934, 900, 849, 775, 771, 743, 732, 729, 687, 495, 454, 425, 376, 306, 255, 251, 239, 211, 189, 183, 178, 162, 151, 139, 121, 98, 92, 83, 73, 54, 31, -1063]}, "positions_Å": {"the saddle": "Hf55 4.26 4.72 16.70; O70 5.89 5.86 16.39; Hf71 7.47 6.67 15.39; H94 5.60 6.24 17.55; C122 10.97 1.87 26.35; C123 10.78 2.85 25.20; C124 9.35 2.89 24.68; C125 9.18 3.84 23.50; C126 7.77 3.88 22.94; C127 7.66 4.82 21.75; C128 6.28 4.87 21.10; C129 6.33 5.80 19.92; S130 4.79 6.07 19.01; H131 12.01 1.81 26.67; H132 10.66 0.86 26.04; H133 10.36 2.15 27.21; H134 11.08 3.86 25.52; H135 11.45 2.59 24.38; H136 8.67 3.18 25.48; H137 9.05 1.88 24.37; H138 9.88 3.55 22.70; H139 9.49 4.85 23.80; H140 7.07 4.19 23.72; H141 7.47 2.87 22.64; H142 7.94 5.83 22.06; H143 8.40 4.53 20.99; H144 5.96 3.87 20.78; H145 5.53 5.21 21.83; H146 7.09 5.48 19.20; H147 6.64 6.80 20.24", "the surface after the step": "O51 3.91 2.85 15.46; Hf55 4.35 4.73 16.44; O70 5.98 5.63 16.18; Hf71 7.46 6.64 15.37; O80 3.21 5.16 14.84; O92 3.25 6.49 17.06; S156 2.36 3.40 17.71; S208 5.46 2.97 18.16"}}], "other_sorts_that_were_searched": [{"sort": "loss of an alkene", "equation": "C₈H₁₇S* → C₈H₁₆ + S* + H*", "outcome": "The potential ranked it behind those above, so DFT didn't follow it."}], "rates": {"about": "Rates are by transition-state theory, from each named method's energies on r²SCAN+rVV10's structures, with a value for each temperature. The spread is the range of the methods' logarithms. rev-vdW-DF2 and optB88-vdW are close kin, so their agreement shows little. Gases are ideal, with their translation, rigid rotation, symmetry number and spin. Calculated vibrations are r²SCAN+rVV10's harmonic ones, of the whole molecule and of the surface's light atoms that it engages. A small imaginary one counts as real, and any under 50 cm⁻¹ is raised to that. Every site is taken to cover 0.2 nm², to match the calculated one, to ignore its neighbours and to trap each molecule that strikes it while it's empty. Desorption follows from that by detailed balance. “At once” marks a constant over kT/h, about 10¹³ s⁻¹, where this theory fails and no spread is given. A reaction's rate is how fast an unreacted site is converted for good, if that were its only reaction. A layer's group that leaves as a molecule counts as lost only once it's in the gas. Tunnelling, other conformers and a weakly bound molecule's free gliding are left out, so the spread isn't the whole error. These are single steps on an ideal face, and not rates of growth.", "celsius": [150, 250, 350, 450], "reactions": [{"equation": "C₈H₁₇S* + H* → OctSH", "vibrations": "calculated", "over_its_transition_state": {"log10_prefactor_per_second_at_250_C": 13.4, "arrhenius_activation_energy_eV_at_250_C": {"r²SCAN+rVV10": 0.5, "rev-vdW-DF2": 0.48, "optB88-vdW": 0.51, "HSE06-D3(BJ)": 0.54, "ωB97M-V": 0.63}, "log10_rate_constant_per_second": {"r²SCAN+rVV10": [7.5, 8.6, 9.4, 10.0], "rev-vdW-DF2": [7.7, 8.8, 9.5, 10.1], "optB88-vdW": [7.4, 8.5, 9.3, 9.9], "HSE06-D3(BJ)": [7.0, 8.2, 9.0, 9.7], "ωB97M-V": [5.9, 7.4, 8.3, 9.0], "spread": [1.8, 1.4, 1.2, 1.1]}}, "log10_reverse_rate_constant_per_second": {"r²SCAN+rVV10": [3.5, 5.2, 6.4, 7.3], "rev-vdW-DF2": [3.2, 5.0, 6.3, 7.2], "optB88-vdW": [2.3, 4.3, 5.7, 6.6], "HSE06-D3(BJ)": [3.6, 5.3, 6.5, 7.4], "ωB97M-V": [1.6, 3.7, 5.1, 6.2], "spread": [2.0, 1.6, 1.4, 1.2]}, "desorption_of_its_by_product": {"log10_prefactor_per_second_at_250_C": 20.0, "arrhenius_activation_energy_eV_at_250_C": {"r²SCAN+rVV10": 1.38, "rev-vdW-DF2": 1.3, "optB88-vdW": 1.79, "HSE06-D3(BJ)": 1.33, "ωB97M-V": 1.62}, "log10_rate_constant_per_second": {"r²SCAN+rVV10": [3.5, 6.7, 8.8, 10.3], "rev-vdW-DF2": [4.5, 7.5, 9.5, 10.9], "optB88-vdW": [-1.4, 2.7, 5.5, 7.5], "HSE06-D3(BJ)": [4.2, 7.2, 9.3, 10.7], "ωB97M-V": [0.7, 4.4, 6.9, 8.7], "spread": [5.9, 4.8, 4.0, 3.4]}}, "log10_rate_per_site_per_second": {"r²SCAN+rVV10": [3.5, 6.7, 8.7, 9.8], "rev-vdW-DF2": [4.5, 7.5, 9.2, 10.0], "optB88-vdW": [-1.4, 2.7, 5.5, 7.5], "HSE06-D3(BJ)": [4.2, 7.2, 8.8, 9.6], "ωB97M-V": [0.7, 4.4, 6.9, 8.5], "spread": [5.9, 4.8, 3.7, 2.5]}}]}, "notes_on_the_results": {"doubts": ["The layer is crowded, in that its weakest molecule gains 0.5 eV less than a lone one in r²SCAN+rVV10. Any one molecule's loss can relieve that, so a fast loss may only thin the layer."]}, "run_times": ["r²SCAN+rVV10 relaxation, with the learned potential PET-MAD choosing the steps, 2 runs (198 to 225 atoms): 168 to 171 s each on 16 vCPUs (AMD EPYC, Intel Xeon).", "r²SCAN+rVV10 single point, with a search for lower electronic states, 6 runs (198 to 225 atoms): 232 to 327 s each on 16 vCPUs (AMD EPYC, Intel Xeon).", "search for the step's paths with the learned potential PET-MAD and D3(BJ), 2 runs (225 atoms): 3,503 to 5,802 s each on 32 vCPUs (AMD EPYC).", "r²SCAN+rVV10 search for saddles and their ends in the DFT code, with the learned potential PET-MAD choosing the steps (225 atoms): 857 s on 16 vCPUs (AMD EPYC).", "r²SCAN+rVV10 relaxation of a molecule in the DFT code, with the learned potential PET-MAD choosing the steps (27 atoms): 60 s on 16 vCPUs (AMD EPYC).", "r²SCAN+rVV10 single point of a molecule in the DFT code, with a search for lower electronic states (27 atoms): 65 s on 16 vCPUs (Intel Xeon).", "rev-vdW-DF2 single point of a molecule in the DFT code, with a search for lower electronic states (27 atoms): 86 s on 16 vCPUs (Intel Xeon).", "optB88-vdW single point of a molecule in the DFT code, with a search for lower electronic states (27 atoms): 50 s on 16 vCPUs (Intel Xeon).", "HSE06-D3(BJ) single point of a molecule in the DFT code, with a search for lower electronic states (27 atoms): 39 s on 16 vCPUs (AMD EPYC).", "ωB97M-V single point of a molecule in the DFT code, with a search for lower electronic states (27 atoms): 343 s on 16 vCPUs (Intel Xeon).", "rev-vdW-DF2 single point, with a search for lower electronic states (225 atoms): 363 s on 16 vCPUs (Intel Xeon).", "optB88-vdW single point, with a search for lower electronic states (225 atoms): 515 s on 16 vCPUs (Intel Xeon).", "HSE06-D3(BJ) single point, with a search for lower electronic states (225 atoms): 2,403 s on 16 vCPUs (Intel Xeon).", "ωB97M-V single point, with a search for lower electronic states (225 atoms): 4,257 s on 16 vCPUs (Intel Xeon).", "rev-vdW-DF2 single points on 3 structures in the DFT code, with a search for lower electronic states (225 atoms): 823 s on 16 vCPUs (Intel Xeon).", "optB88-vdW single points on 3 structures in the DFT code, with a search for lower electronic states (225 atoms): 347 s on 16 vCPUs (AMD EPYC).", "HSE06-D3(BJ) single points on 3 structures in the DFT code, with a search for lower electronic states (225 atoms): 5,379 s on 16 vCPUs (Intel Xeon).", "ωB97M-V single points on 3 structures in the DFT code, with a search for lower electronic states (225 atoms): 8,356 s on 16 vCPUs (AMD EPYC).", "r²SCAN+rVV10 force constants by finite differences in the DFT code, 8 runs (27 to 225 atoms): 175 to 3,884 s each on 16 vCPUs (AMD EPYC, Intel Xeon)."]}